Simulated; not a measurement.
{"film": "amorphous In–Ga–Zn oxide (In:Ga:Zn = 3:1:2)", "defect": "one added H", "method": "Plane-wave PAW DFT in VASP 6.6.1, with the potentials In_d, Ga_d_GW, Zn, O and H, at 450 eV, in a periodic amorphous cell of about 72 metal atoms, made self-consistent at the one k-point (¼, ¼, ¼). Each run begins with a rough one in PBEsol, which in a charged cell gives a BRMIX warning, as it starts from neutral atoms. Every run is a single point at a structure that r²SCAN relaxed in our DFT code, in a cell that a learned potential had quenched. A defect's structure is a minimum from a search about one site. It needn't be the lowest there, nor its charge the stable one. The cell has one defect for about 100 O, and a uniform background cancels any charge. Its O are matched to the perfect film's by the least movement, which also names any vacant site, and a distance from the defect is from the nearest of that site and its H. r²SCAN and LAK are meta-GGAs, and HSE06 is a screened hybrid. A shift is a core electron's binding energy, as XPS sees it, less its element's mean in the perfect cell. An initial-state shift has no hole, and is that of the depth of r²SCAN's 1s level, for the metals too. A shift with the hole comes from the cost in total energy of taking an electron from one atom's O 1s, In 3d, Ga 2p or Zn 2p shell and out of the cell, while the valence electrons relax, without spin, and the atoms and the other core electrons are held. That cost less the 1s level's depth is set against its mean over eight O, or two atoms of that metal, drawn at random from the perfect cell, and the difference is added to the initial-state shift. A defect's cell is aligned with the perfect one on the levels of the half of the atoms that lie furthest from the defect. The atoms described are any hydroxyl's O, the nearest metal to any H on metal and, where electrons are trapped, the nearby metal or pair of metals whose spheres gain most s electrons in r²SCAN. Beside an H, those must also match the metals that hold the electrons in our DFT code. If that leaves no O or no metal, the most changed one is added, which is that within 4 Å whose 1s level the defect moves most, up or down. In, Ga and Zn count as bonded to O within 2.65, 2.35 and 2.5 Å, and to H within 2.45, 2.2 and 2.25, and H to O within 1.3.", "film's_making": "The film is modelled by 7 cubic, periodic and stoichiometric cells of 168 atoms, with no surface and no hydrogen of their own. A learned potential cooled each from a melt, at 10 K/ps from 1,900 to 700 K, at no pressure. 1 more of this film's cells was dropped for beginning to crystallise. r²SCAN relaxed the cells to zero pressure, though a cube keeps a shear stress of about 1 GPa, and aged them: it put a vacancy (neutral, and +2) or a proton at each O, or a hydride beside each metal atom, relaxed, undid that and relaxed again, and kept any form that was over 0.04 eV lower with no O–O or metal–metal bond. A wider search can still find lower ones. A sputtered or ALD film isn't made so, and its structure may differ.", "known_errors": "An initial-state shift can have the wrong sign beside a defect: in our first 450 or so defects, r²SCAN's hole added 0.4 to 1.0 eV at a hydroxyl, and took 0.3 to 1.0 eV from a metal with trapped electrons, 0.2 ± 0.1 from a hydride's metal and 0.1 ± 0.2 from an O beside a vacancy. Beside a charged defect that was alone, with no free carriers, the shifts would be roughly 0.2 eV higher for each positive charge and lower for each negative one, which can be 100% of them, and that isn't added. The few drawn atoms leave the zero of the shifts with a hole unsure by about 0.04 eV, or 8% of a shift of 0.5 eV. In five defects' cells, a cutoff of 600 eV or four k-points moved r²SCAN's shifts by at most 0.01 eV, or 2% of their mean size. Between gases, such shifts were within about 5% of those of PySCF with all electrons, though each metal had only two or three gases. No larger cell was tried, and no second code has repeated a film.", "lab_check": "Against hydroxyls' measured O 1s shifts in eight crystalline hydroxides and oxyhydroxides, r²SCAN's were 14% (0.16 eV) off on average, mostly too small, which passes our bar of 25%. LAK's and HSE06's were 12% off. In amorphous InGaZnO₄, ZnGa₂O₄ and ZnAl₂O₄, seven separations of O 1s from a metal's line, less the same in that metal's own oxide, were 92% (0.23 eV) off in r²SCAN, which misses that bar, though the sources themselves scatter by 0.1 to 0.3 eV. The shifts of metal–metal bonds in GaSe and InSe had the right sign and were 33% too small, but are too few for a test. No shift at a vacancy or a hydride was checked.", "series": "XPS shifts: added H atoms in amorphous In–Ga–Zn oxide (In:Ga:Zn = 3:1:2)", "cell": {"name": "cell 3, site 78", "atoms_with_no_defect": "In36 Ga12 Zn24 O96", "side_Å": 13.04, "film's_density_g/cm³": 6.19}, "charge": "−1", "hydrogen_is": "a hydroxyl", "atoms_within_4_Å_of_the_defect_or_described_below,_by_their_numbers_in_this_cell,_xyz_in_Å": "H 168: 0.00 0.00 0.00; O 91: 0.82 -0.48 -0.22; O 142: -1.75 0.63 0.41; Zn 66: -1.99 -1.06 -0.59; Zn 65: 2.24 0.98 -0.39; In 32: -0.31 2.16 1.49; In 7: 0.44 -2.21 1.39; In 10: 0.56 -0.13 -2.82; O 95: -1.14 -1.36 -2.30; O 88: -0.68 -0.95 2.73; O 78: 1.45 1.22 2.31; O 83: -0.72 1.66 -2.48; O 164: -1.17 -2.84 -0.08; O 128: 1.35 2.76 0.06; O 143: 2.14 1.12 -2.32; Zn 63: -2.60 0.36 2.18; In 34: -2.57 2.03 -1.09; O 116: -1.27 3.35 -0.07; In 35: 0.14 -3.19 -1.76; In 4: 0.40 3.24 -1.68; O 72: 1.62 -2.06 -2.78; Zn 53: 0.65 0.03 3.84; O 131: 3.78 0.82 0.80", "about_this_form": ["In r²SCAN this form's highest filled level lies over the conduction edge or within 0.3 eV of it, so in a larger cell the band may take its electrons.", "Its H is bonded as at charge +1, and metals nearby trap the two further electrons. Except in Ga-rich films with no In, such forms nearly always lie over their site's form at +1 in HSE06, even with the Fermi level at the conduction edge."], "atoms": [{"line": "O 1s of atom 91", "is": "a hydroxyl's O", "neighbours_(and_how_many_O_each_metal_has)": "Zn at 2.05 Å (4 O), In at 2.39 Å (4 O), In at 2.64 Å (6 O); H at 0.977 Å", "from_the_defect_Å": 0.98, "in_the_perfect_film": "Zn at 1.96 Å (4 O), In at 2.07 Å (5 O), In at 2.34 Å (6 O)", "moved_from_there_Å": 0.13, "initial-state_shift_in_r²SCAN_eV": 0.41, "of_which_the_change_from_the_perfect_film_eV": 1.12, "shift_with_the_hole_eV": {"r²SCAN": 0.76, "LAK": 0.92, "HSE06": 0.7}}, {"line": "In 3d of atom 7", "is": "a metal with a share of the trapped electrons", "neighbours": "O at 2.15, 2.27, 2.36 and 2.39 Å; nearest metal Zn at 2.91 Å", "from_the_defect_Å": 2.65, "in_the_perfect_film": "O at 2.07, 2.10, 2.12, 2.16 and 2.28 Å; nearest metal Zn at 3.02 Å", "moved_from_there_Å": 0.49, "s_electrons_gained_in_r²SCAN": 0.17, "initial-state_shift_in_r²SCAN_eV": 0.45, "of_which_the_change_from_the_perfect_film_eV": 0.54, "shift_with_the_hole_eV": {"r²SCAN": -0.33, "LAK": -0.31, "HSE06": -0.4}}], "other_atoms_within_4_Å": {"columns": "the atom (and its neighbours), its distance from the defect in Å, its initial-state shift in r²SCAN, and the change in that from the perfect film, in eV", "rows": ["O 142 (In2Zn2) 1.90 0.45 0.30", "Zn 66 (4 O) 2.33 0.09 0.11", "Zn 65 (4 O) 2.48 -0.03 0.30", "In 32 (6 O) 2.64 0.20 0.18", "In 10 (6 O) 2.88 -0.16 0.21", "O 95 (In2Zn2) 2.90 -0.17 0.05", "O 88 (In2Zn2) 2.97 -0.10 -0.07", "O 78 (InGa2Zn) 2.99 -0.58 -0.04", "O 83 (In3Zn) 3.07 0.16 0.09", "O 164 (In3Zn) 3.07 0.11 -0.01", "O 128 (In3Zn) 3.07 -0.04 0.19", "O 143 (In2Zn, was In3Zn) 3.35 -0.67 0.04", "Zn 63 (5 O) 3.41 -0.17 0.14", "In 34 (6 O) 3.45 -0.10 0.24", "O 116 (In4) 3.58 -0.07 0.18", "In 35 (5 O) 3.65 0.42 0.22", "In 4 (5 O, was 6 O) 3.68 0.19 0.05", "O 72 (In2Ga) 3.82 0.00 0.11", "Zn 53 (5 O, was 4 O) 3.89 -0.48 -0.62", "O 131 (GaZn3) 3.95 0.64 0.10"]}, "initial-state_shifts_in_r²SCAN_of_the_cell's_95_O_other_than_a_hydroxyl's": {"mean_change_from_the_perfect_film_of_the_11_within_4_Å_eV": 0.09, "greatest_eV": {"here": 0.99, "at_the_same_sites_in_the_perfect_film": 0.95}, "number_over_+0.8_eV": {"here": 1, "at_the_same_sites_in_the_perfect_film": 2}}, "rough_addition_to_the_shifts_beside_the_defect_if_it_were_alone,_with_no_background_or_free_carriers,_as_a_point_charge_in_the_film's_calculated_static_permittivity_eV": -0.19, "mean_seconds_for_one_hole_on_16_vCPUs,_with_the_last_two_starting_from_r²SCAN's_orbitals": {"the start in PBEsol": 266, "r²SCAN": 478, "LAK": 803, "HSE06": 2850}, "run_times": ["r²SCAN ground state, with core levels and field gradients, in VASP, 2 runs (168 to 169 atoms): 530 to 741 s each on 16 vCPUs (AMD EPYC, Intel Xeon).", "single points with a core hole in r²SCAN, then LAK, then HSE06, in VASP, 2 runs (169 atoms): 3,759 to 5,039 s each on 16 vCPUs (AMD EPYC, Intel Xeon).", "LAK ground state, with core levels and field gradients, in VASP (169 atoms): 622 s on 16 vCPUs (Intel Xeon).", "HSE06 ground state, with core levels and field gradients, in VASP (169 atoms): 4,204 s on 16 vCPUs (AMD EPYC)."]}